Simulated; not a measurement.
{"formula": "KPt2Pb2", "space_group": "C2/m", "property": "Bader charges", "method": {"name": "r²SCAN, with Bader's analysis of the density", "program": "our DFT code", "known_error": "In our tests on over 100 crystals, our DFT code's and VASP's mean charges of an element differed by 0.01 e in the median, and by about 0.3 e at most, in perchlorates, where our DFT code's match a calculation with all the electrons."}, "notes": ["A Bader charge is not an oxidation state: in a salt it's usually smaller, and in an alloy it also counts how the atoms share the space.", "Our own script averages the atoms' charges, and gives any maximum of the density on a bond between two like atoms of a non-metal or metalloid to those atoms.", "Electrons between the atoms, as in an electride, count as an atom's unless the density has a maximum there.", "The values leave out spin–orbit coupling."], "structure": {"cell": {"a": 11.938, "b": 4.535, "c": 5.213, "beta": 107.08}, "sites": [["K", "2a", 0, 0, 0], ["Pt", "4i", 0.2505, 0, 0.848], ["Pb", "4i", 0.3507, 0, 0.4221]], "relaxed_in": "r²SCAN", "starting_structure": "a calculated one from the Open Quantum Materials Database"}, "values": {"mean_charges_e": {"K": 0.79, "Pt": -0.77, "Pb": 0.38}, "mean_basin_volumes_Å3": {"K": 21.3, "Pt": 27.0, "Pb": 29.8}}, "ground_state": {"method": "r²SCAN", "program": "our DFT code", "energy_above_hull_meV_per_atom": 15, "magnetic_order": "none"}, "run_times": {"this_property": ["Our DFT code, r²SCAN single point with Bader charges (5 atoms, 768 k-points): 12 s on 4 vCPUs (AMD EPYC)."]}}